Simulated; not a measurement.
{"formula": "Hf3TaAl8", "space_group": "R3m", "property": "Bader charges", "method": {"name": "r²SCAN, with Bader's analysis of the density", "program": "our DFT code", "known_error": "In our tests on over 100 crystals, our DFT code's and VASP's mean charges of an element differed by 0.01 e in the median, and by about 0.3 e at most, in perchlorates, where our DFT code's match a calculation with all the electrons."}, "notes": ["Sites are numbered by element in the order of the structure's list, and are given only where an element's atoms differ by 0.05 e or more.", "A Bader charge is not an oxidation state: in a salt it's usually smaller, and in an alloy it also counts how the atoms share the space.", "Our own script averages the atoms' charges, and gives any maximum of the density on a bond between two like atoms of a non-metal or metalloid to those atoms.", "Electrons between the atoms, as in an electride, count as an atom's unless the density has a maximum there.", "The values leave out spin–orbit coupling."], "values": {"mean_charges_e": {"Hf": 0.93, "Ta": -0.08, "Al": -0.34}, "charges_of_unlike_sites_e": {"Hf1": 1.05, "Hf2": 0.85, "Hf3": 0.91, "Al1": -0.4, "Al2": -0.3, "Al3": -0.36, "Al4": -0.31}, "mean_basin_volumes_Å3": {"Hf": 17.0, "Ta": 21.3, "Al": 16.0}}, "structure": {"cell": {"a": 5.212, "c": 25.545}, "sites": [["Hf", "3a", 0, 0, 0], ["Hf", "3a", 0, 0, 0.1262], ["Hf", "3a", 0, 0, 0.503], ["Ta", "3a", 0, 0, 0.6257], ["Al", "3a", 0, 0, 0.3135], ["Al", "3a", 0, 0, 0.8138], ["Al", "9b", 0.1668, 0.8332, 0.3965], ["Al", "9b", 0.1665, 0.8335, 0.8975]], "relaxed_in": "r²SCAN", "starting_structure": "a calculated one from the Alexandria database"}, "ground_state": {"method": "r²SCAN", "program": "our DFT code", "energy_above_hull_meV_per_atom": 34, "magnetic_order": "none"}, "run_times": {"this_property": ["Our DFT code, r²SCAN single point with Bader charges (12 atoms, 500 k-points): 41 s on 4 vCPUs (AMD EPYC)."]}}